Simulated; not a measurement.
{"formula": "La2AgAuSi2", "space_group": "P-6m2", "property": "orbital make-up of the electronic states", "method": {"name": "r²SCAN, with Löwdin's projections of the states", "program": "our DFT code", "known_error": "In our tests on 61 crystals, our DFT code and VASP agreed within 0.05 eV on a centre and 1 point on a share nine times in ten, but another choice of orbitals often changes a share by 10 to 60% of itself, and typically moves a centre by 0.1 eV, or by 0.3 for an early metal's d and 0.7 for a metal's p."}, "notes": ["Our DFT code projects the states on free atoms' orbitals, made orthogonal by Löwdin's method, and our own script averages over energy, so counts and shares are approximate.", "A shell's centre is the mean energy of the middle 80% of its filled states, over all its element's atoms, and its marks are the means around their 10% and 90% points. Its count includes its share of the bonds, so a formally empty shell has one too.", "Energies are from the Fermi level, and states are counted down to −12 eV, or −17 for La 5d and Si 3p. A shell may have gaps between its marks, so its centre is a mean and needn't be a level. Weight in a distant band can pull a mark far out, and the centre too.", "Densities of states are of both spins, and are converged to about 5%, except beside narrow peaks and in dips. Those at the Fermi level are averaged over about 0.1 eV, so beside a steep edge they take in its tail.", "The rest of the states lies in shells that aren't named, such as most elements' outer s, or in no orbital, as between the atoms. Most metals' empty p shells aren't projected on, so their neighbours' counts and shares take in part of that weight.", "The d shell of La is wide enough to take in part of the neighbours' states, so its weight in the filled states and at the Fermi level can be too high.", "The f shell of La is empty in the free atom, so its count is mixed in from other states, and its weight in the filled states and at the Fermi level depends much on the projection.", "These states are calculated without spin–orbit coupling, which would split Au 5d."], "values": {"filled_shells": {"La 5d": {"electrons_per_atom": 2.0, "centre_eV": -2.7, "lower_mark_eV": -7.2, "upper_mark_eV": -0.7}, "La 4f": {"electrons_per_atom": 0.2, "centre_eV": -1.92, "lower_mark_eV": -5.8, "upper_mark_eV": -0.5}, "Ag 4d": {"electrons_per_atom": 9.7, "centre_eV": -5.59, "lower_mark_eV": -6.2, "upper_mark_eV": -4.7}, "Au 5d": {"electrons_per_atom": 9.5, "centre_eV": -5.44, "lower_mark_eV": -6.4, "upper_mark_eV": -4.2}, "Si 3p": {"electrons_per_atom": 3.3, "centre_eV": -2.28, "lower_mark_eV": -5.9, "upper_mark_eV": -0.8}}, "states_at_the_fermi_level_per_eV_per_atom": 0.29, "mean_states_per_eV_per_atom_in_ranges_from_the_fermi_level": {"−1.5 to 0 eV": 0.58, "−0.3 to 0 eV": 0.12, "0 to 0.3 eV": 0.84, "0 to 1.5 eV": 0.49}, "shares_at_the_fermi_level_percent": {"La 5d": 65, "Si 3p": 14, "La 4f": 4, "Ag 4d": 2, "Au 5d": 1, "the rest": 14}, "states_at_the_fermi_level_per_eV_per_atom_of_its_element": {"La 5d": 0.57, "La 4f": 0.031, "Ag 4d": 0.035, "Au 5d": 0.026, "Si 3p": 0.12}}, "structure": {"cell": {"a": 4.417, "c": 8.357}, "sites": [["La", "2g", 0, 0, 0.2508], ["Ag", "1c", "1/3", "2/3", 0], ["Au", "1f", "2/3", "1/3", 0.5], ["Si", "1d", "1/3", "2/3", 0.5], ["Si", "1e", "2/3", "1/3", 0]], "relaxed_in": "r²SCAN", "starting_structure": "a calculated one from the Open Quantum Materials Database"}, "ground_state": {"method": "r²SCAN", "program": "our DFT code", "energy_above_hull_meV_per_atom": 4, "magnetic_order": "none"}, "notes_on_the_results": {"notes": ["Within 1.5 eV of the Fermi level the density of states, per eV and atom and averaged over about 0.1 eV, is highest (1.47) at −0.90 eV. It stays above half of that from −1.18 to −0.73 eV. Within 1.5 eV of the Fermi level it is lowest (0.10) at −0.20 eV.", "The remaining notes are on the crystal's structure and ground state.", "The crystal's relaxation began in space group P3m1 with 6 atoms in the primitive cell, and ended within 0.03 Å of the higher symmetry of space group P-6m2."]}, "run_times": {"this_property": ["Our DFT code, r²SCAN single point with density of states (6 atoms, 405 k-points, 2,312-point k-mesh for the density of states): 14 s on 16 vCPUs (AMD EPYC)."]}}